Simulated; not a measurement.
{"formula": "C5H5NIBr", "space_group": "P-1", "property": "band gap", "method": {"name": "HSE06, without phonons or spin–orbit coupling, but for the values that name the coupling", "program": "dft", "known_error": ""}, "notes": ["The change that spin–orbit coupling makes to the gap is from HSE06 made self-consistent with it.", "Coordinates of k are in the reciprocal axes of the conventional cell."], "values": {"band_gap_eV": 2.87, "gap_type": "indirect", "valence_top_at": "zone-boundary point k = (0, 0.5, 0)", "conduction_bottom_at": "zone-boundary point k = (0, 0.5, 0.5)", "least_direct_gap_eV": 2.91, "least_direct_gap_at": "zone-boundary point k = (0, 0.5, 0.5)", "band_gap_with_spin_orbit_eV": 2.61, "least_direct_gap_with_spin_orbit_eV": 2.65}, "structure": {"cell": {"a": 4.911, "b": 8.37, "c": 9.323, "alpha": 77.47, "beta": 78.81, "gamma": 89.32}, "sites": [["C", "2i", 0.0077, 0.1279, 0.2335], ["C", "2i", 0.0143, 0.439, 0.2883], ["C", "2i", 0.134, 0.5907, 0.815], ["C", "2i", 0.1314, 0.7468, 0.8444], ["C", "2i", 0.1503, 0.165, 0.336], ["H", "2i", -0.0085, 0.9953, 0.785], ["H", "2i", 0.0277, 0.5577, 0.3155], ["H", "2i", 0.2475, 0.4923, 0.8704], ["H", "2i", 0.2679, 0.076, 0.4001], ["H", "2i", 0.2645, 0.338, 0.4372], ["N", "2i", 0.1548, 0.3181, 0.3577], ["I", "2i", 0.5055, 0.2404, 0.6495], ["Br", "2i", 0.3063, 0.7844, 0.9975]], "relaxed_in": "r²SCAN+rVV10", "starting_structure": "a measured one from the Crystallography Open Database"}, "ground_state": {"method": "r²SCAN+rVV10", "program": "dft", "energy_above_hull_meV_per_atom": 246, "band_gap_eV": 2.17, "band_gap_with_spin_orbit_eV": 1.94, "magnetic_order": "none"}, "notes_on_the_results": {"notes": ["The remaining notes are on the crystal's structure and ground state.", "Its volume ends 5% smaller than in the measured structure from which it began. The calculation leaves out thermal and zero-point expansion."]}, "run_times": {"this_property": ["HSE06 single point with band energies, 2 runs (26 atoms): 28 s (12 k-points, bands at 2 k-points) and 33 s (30 k-points, bands at 6 k-points) on 16 vCPUs (Intel Xeon).", "HSE06+SOC single point with band energies (26 atoms, 12 k-points, bands at 2 k-points): 51 s on 16 vCPUs (AMD EPYC).", "Together these used 30 vCPU-minutes."]}}